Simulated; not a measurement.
{"formula": "SrRhTeO6", "space_group": "P312", "property": "electric field gradients and quadrupole couplings", "method": {"name": "r²SCAN", "program": "dft", "known_error": "In our tests on 74 crystals, none a known magnet or with a U, 83 quadrupole couplings lay typically 10% from the measured ones, but small ones can be far off, and in four salts with nearly degenerate d orbitals Fe's Mössbauer splittings were mostly 1.6 to 3 times too large."}, "notes": ["The gradients are for atoms at rest. Vzz is the tensor's principal value of largest size. A coupling is the size of eQVzz/h, for the isotope's tabulated quadrupole moment Q (Stone, IAEA, INDC(NDS)-0833, 2021).", "Spin–orbit coupling is left out, which can move the gradients at and beside Te. In our tests it moved some heavy elements' by next to nothing, and Bi's in Bi₂Se₃ by over half.", "The remaining notes are on the crystal's structure and ground state.", "The ground state's two gaps alone don't show whether spin–orbit coupling has inverted the bands.", "The magnetic orders were compared without spin–orbit coupling, which is strong on Rh, and can change which is lowest.", "r²SCAN can choose the wrong magnetic order, or give one to a crystal that really has none."], "caution": "The crystal's structure or ground state is in some doubt; see the notes after the results.", "structure": {"cell": {"a": 5.209, "c": 5.4}, "sites": [["Sr", "1a", 0, 0, 0], ["Rh", "1d", "1/3", "2/3", 0.5], ["Te", "1f", "2/3", "1/3", 0.5], ["O", "6l", 0.3778, 0.0073, 0.7012]], "relaxed_in": "r²SCAN", "starting_structure": "a calculated one, made by putting other elements into a structure from the Materials Project or the Crystallography Open Database and relaxing it with the learned potential PET-OMat"}, "values": {"sites": {"Sr": {"Vzz_1e21_V_per_m2": -5.42, "asymmetry": 0.18, "isotope": "87Sr", "quadrupole_coupling_size_MHz": 40.0, "highest_NQR_line_MHz": 6.64}, "Rh": {"Vzz_1e21_V_per_m2": -18.4, "asymmetry": 0.22}, "Te": {"Vzz_1e21_V_per_m2": 9.11, "asymmetry": 0.17}, "O": {"Vzz_1e21_V_per_m2": -11.5, "asymmetry": 0.74, "isotope": "17O", "quadrupole_coupling_size_MHz": 7.13, "highest_NQR_line_MHz": 1.97}}}, "ground_state": {"method": "r²SCAN", "program": "dft", "energy_above_hull_meV_per_atom": 9, "magnetic_order": "ferromagnetic", "kind_of_order_is_decided_in_this_method": false}, "notes_on_the_results": {"notes": ["By Löwdin's projections, O's p orbital along the axis of Vzz holds 1.86 electrons, and the two across it 1.57 each on average. These counts move charge from anions to cations, so they compare only between sites with like neighbours, and to about 0.03 electron. In our tests such counts followed large changes of a gradient, but not always those of about 10%.", "The gradients are those of the magnetic state, whose order, uneven filling of the orbitals or slight distortion can give a site a gradient or an asymmetry that the structure's symmetry forbids. Where it makes a site's atoms differ, the largest is given. Vzz runs from −11.5 to +7.7 at O. An NQR line leaves out the hyperfine field of that order, which would split it.", "The remaining notes are on the crystal's structure and ground state.", "The magnetic order is undecided, since the lowest states are too close to rank with confidence.", "A distortion to a lower symmetry strains the crystal by up to 1.4% and shifts atoms by up to 0.05 Å, which is averaged out in the structure that is given.", "Without a U, the gap in r²SCAN of a compound with moments on an open d shell can be several times too narrow."]}, "run_times": {"this_property": ["r²SCAN single point with electric field gradients (9 atoms, 300 k-points, spin-polarised): 19 s on 16 vCPUs (AMD EPYC).", "r²SCAN single point (9 atoms, 300 k-points, spin-polarised): 17 s on 16 vCPUs (AMD EPYC).", "Together these used 9.6 vCPU-minutes."]}}